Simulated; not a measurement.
{"formula": "Tm2Si2O7", "space_group": "C2/m", "property": "electronic permittivity and Born charges", "method": {"name": "HSE06 perturbation theory, with the ions held, on the structure from r²SCAN", "program": "our DFT code", "known_error": "In our tests of HSE06 on 19 crystals without moments, the electronic permittivity was typically 2% from the measured one, and at worst 35% too low, but no tested crystal had 4f in the core."}, "notes": ["The indices and the reflectance, at normal incidence, hold well below the gap and above the vibrations, and the polarisability is by Clausius and Mossotti's relation. A single permittivity is a mean over directions, and the single index and the reflectance follow from the mean electronic permittivity. The principal indices are listed lowest first, and the birefringence is their spread.", "Tensors have x along a and y in the plane of a and b, and a Born tensor is that of the atom at its site's listed position, with a row for each direction of the field. An element's sites are numbered in the structure's order.", "The structure's stability wasn't tested in HSE06.", "The remaining notes are on the crystal's structure and ground state.", "Tm is calculated as trivalent, with its 4f electrons held in the core, so their moment and levels are left out. Its PAW file is pslibrary's, regenerated with an added f projector that was set by agreement with VASP.", "Tm's empty 4f level may really lie below the conduction band, and narrow the gap.", "The gap in r²SCAN is usually too narrow, unless a real 4f level lies inside it."], "values": {"electronic_permittivity": 2.95, "refractive_index": 1.72, "principal_refractive_indices": [1.687, 1.723, 1.741], "birefringence": 0.053, "reflectance_below_the_gap": 0.07, "electronic_polarisability_Å3_per_formula_unit": 13.0, "electronic_permittivity_tensor": [[3.02, 0, 0.03], [0, 2.97, 0], [0.03, 0, 2.85]], "born_charges_e": [{"site": "Tm", "mean": 3.66, "tensor": [[3.91, 0, 0.14], [0, 3.82, 0], [0.16, 0, 3.26]]}, {"site": "Si", "mean": 3.47, "tensor": [[3.59, 0, -0.05], [0, 3.24, 0], [-0.1, 0, 3.57]]}, {"site": "O1", "mean": -1.97, "tensor": [[-3.26, 0, 0.56], [0, -1.22, 0], [0.51, 0, -1.43]]}, {"site": "O2", "mean": -2.08, "tensor": [[-1.67, 0, -0.63], [0, -2.06, 0], [-0.54, 0, -2.51]]}, {"site": "O3", "mean": -2.03, "tensor": [[-2.1, 0.11, 0.13], [0.2, -2.2, 0.71], [0.12, 0.69, -1.81]]}]}, "structure": {"cell": {"a": 6.773, "b": 8.844, "c": 4.718, "beta": 102.02}, "sites": [["Tm", "4g", 0, 0.3073, 0], ["Si", "4i", 0.2201, 0, 0.4117], ["O", "2c", 0, 0, 0.5], ["O", "4i", 0.384, 0, 0.7162], ["O", "8j", 0.2366, 0.1513, 0.2199]], "relaxed_in": "r²SCAN", "starting_structure": "a measured one from the Crystallography Open Database"}, "ground_state": {"method": "r²SCAN", "program": "our DFT code", "energy_above_hull_meV_per_atom": 0, "magnetic_order_without_4f_moments": "none"}, "run_times": {"this_property": ["Our DFT code, HSE06 single point (11 atoms, 24 k-points): 18 s on 16 vCPUs (Intel Xeon).", "Our DFT code, HSE06 DFPT permittivity and Born charges with their ground state (11 atoms, 24 k-points, 64-point k-mesh for the field's response in a reduced basis, 256-point k-mesh for the sum of the electric susceptibility, 3×3×3 k-mesh for the exact exchange in that response): 22 min on 32 vCPUs (AMD EPYC).", "Together these used 12 vCPU-hours."]}}